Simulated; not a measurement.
{"formula": "Ca8Pt2Sb", "space_group": "C2/m", "property": "electric field gradients and quadrupole couplings", "method": {"name": "r²SCAN", "program": "dft", "known_error": "These runs use's own PAW data, which differ from the ground state's."}, "notes": ["The gradients are for atoms at rest. Vzz is the tensor's principal value of largest size. A coupling is the size of eQVzz/h, for the isotope's tabulated quadrupole moment Q (Stone, IAEA, INDC(NDS)-0833, 2021). A site's number counts its element's sites in the structure's order.", "Spin–orbit coupling is left out, which can move the gradients at and beside Pt and Sb. In our tests it moved some heavy elements' by next to nothing, and Bi's in Bi₂Se₃ by over half.", "We haven't compared a gradient at Pt with measurement, so the known error doesn't cover it."], "caution": "Some of these results are doubtful; see the notes after them.", "structure": {"cell": {"a": 9.201, "b": 13.427, "c": 5.595, "beta": 103.37}, "sites": [["Ca", "4g", 0, 0.2441, 0], ["Ca", "4i", 0.38, 0, 0.2029], ["Ca", "8j", 0.1971, 0.1362, 0.5847], ["Pt", "4h", 0, 0.3153, 0.5], ["Sb", "2a", 0, 0, 0]], "relaxed_in": "r²SCAN", "starting_structure": "a calculated one from the Alexandria database"}, "values": {"sites": {"Ca1": {"Vzz_1e21_V_per_m2": -3.19, "asymmetry": 0.92, "isotope": "43Ca", "quadrupole_coupling_size_MHz": 3.15, "highest_NQR_line_MHz": 0.612}, "Ca2": {"Vzz_1e21_V_per_m2": 2.42, "asymmetry": 0.3, "isotope": "43Ca", "quadrupole_coupling_size_MHz": 2.39, "highest_NQR_line_MHz": 0.508}, "Ca3": {"Vzz_1e21_V_per_m2": -3.09, "asymmetry": 0.69, "isotope": "43Ca", "quadrupole_coupling_size_MHz": 3.05, "highest_NQR_line_MHz": 0.62}, "Pt": {"Vzz_1e21_V_per_m2": -8.3, "asymmetry": 0.55, "Vzz_axis": "at 68° to its shortest bond (to Ca)"}, "Sb": {"Vzz_1e21_V_per_m2": 14.8, "asymmetry": 0.63, "isotope": "121Sb", "quadrupole_coupling_size_MHz": 194, "highest_NQR_line_MHz": 54.6}}}, "ground_state": {"method": "r²SCAN", "program": "dft", "energy_above_hull_meV_per_atom": 90, "magnetic_order": "none"}, "notes_on_the_results": {"notes": ["By Löwdin's projections in the DFT code, Pt's d orbitals hold 9.16 electrons, and dxy + dx²−y² − (dxz + dyz)/2 − dz² is −0.01, with z along the axis of Vzz. These counts move charge from anions to cations, so they compare only between sites with like neighbours, and to about 0.03 electron. A positive imbalance makes Vzz more positive, but uneven p orbitals, which aren't counted, often outweigh it.", "The gradient at Pt is what is left of large parts that cancel.", "At Ca1, Ca2, Ca3 and Sb, a coarser mesh of k-points may change the gradient by up to a quarter, or by 0.04 × 10²¹ V/m² where it is small.", "Where the asymmetry is near 1, Vzz's sign and axis say little."]}, "run_times": {"this_property": ["r²SCAN single point with electric field gradients (11 atoms, 588 k-points): 77 s on 4 vCPUs (AMD EPYC).", "r²SCAN single point with electric field gradients on a coarser k-mesh as a check (11 atoms, 288 k-points): 57 s on 4 vCPUs (Intel Xeon).", "r²SCAN single point (11 atoms, 288 k-points): 11 s on 16 vCPUs (AMD EPYC).", "Together these used 12 vCPU-minutes."]}}